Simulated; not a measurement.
{"formula": "Ba2LaAl2As4", "space_group": "C2/m", "property": "orbital make-up of the electronic states", "method": {"name": "r²SCAN+rVV10, with Löwdin's projections of the states", "program": "our DFT code", "known_error": "In our tests on 61 crystals, our DFT code and VASP agreed within 0.05 eV on a centre and 1 point on a share nine times in ten, but another choice of orbitals often changes a share by 10 to 60% of itself, and typically moves a centre by 0.1 eV, or by 0.3 for an early metal's d and 0.7 for a metal's p."}, "notes": ["Our DFT code projects the states on free atoms' orbitals, made orthogonal by Löwdin's method, and our own script averages over energy, so counts and shares are approximate.", "A shell's centre is the mean energy of the middle 80% of its filled states, over all its element's atoms, and its marks are the means around their 10% and 90% points. Its count includes its share of the bonds, so a formally empty shell has one too.", "Densities of states are of both spins, and are converged to about 5%, except beside narrow peaks and in dips. Those at the Fermi level are averaged over about 0.1 eV, so beside a steep edge they take in its tail.", "The rest of the states lies in shells that aren't named, such as most elements' outer s, or in no orbital, as between the atoms. Most metals' empty p shells aren't projected on, so their neighbours' counts and shares take in part of that weight.", "The empty d shell of Ba is projected on for the shares, and not for the counts.", "The d shells of Ba and La are wide enough to take in part of the neighbours' states, so their weight in the filled states and at the Fermi level can be too high.", "The f shell of La is empty in the free atom, so its count is mixed in from other states, and its weight in the filled states and at the Fermi level depends much on the projection.", "These states are calculated without spin–orbit coupling, which would split Ba 5p."], "values": {"filled_shells": {"Ba 5p": {"electrons_per_atom": 6.0, "centre_eV": -14.76, "lower_mark_eV": -15.1, "upper_mark_eV": -14.0}, "La 5d": {"electrons_per_atom": 2.1, "centre_eV": null, "lower_mark_eV": null, "upper_mark_eV": -1.2}, "La 4f": {"electrons_per_atom": 0.2, "centre_eV": -2.43, "lower_mark_eV": -5.4, "upper_mark_eV": -1.0}, "Al 3p": {"electrons_per_atom": 1.8, "centre_eV": null, "lower_mark_eV": null, "upper_mark_eV": -2.4}, "As 4s": {"electrons_per_atom": 1.6, "centre_eV": -11.49, "lower_mark_eV": -12.9, "upper_mark_eV": -7.6}, "As 4p": {"electrons_per_atom": 4.2, "centre_eV": -3.51, "lower_mark_eV": -6.0, "upper_mark_eV": -2.0}}, "states_at_the_fermi_level_per_eV_per_atom": 0.42, "mean_states_per_eV_per_atom_in_ranges_from_the_fermi_level": {"−1.5 to 0 eV": 0.085, "−0.3 to 0 eV": 0.22, "0 to 0.3 eV": 0.53, "0 to 1.5 eV": 0.81}, "shares_at_the_fermi_level_percent": {"Ba 5d": 40, "La 5d": 25, "Al 3p": 9, "As 4p": 8, "As 4s": 2, "La 4f": 2, "the rest": 14}, "states_at_the_fermi_level_per_eV_per_atom_of_its_element": {"Ba 5d": 0.75, "La 5d": 0.93, "La 4f": 0.075, "Al 3p": 0.17, "As 4s": 0.023, "As 4p": 0.077}}, "structure": {"cell": {"a": 15.864, "b": 4.295, "c": 7.75, "beta": 110.21}, "sites": [["Ba", "4i", 0.1285, 0, 0.552], ["La", "2a", 0, 0, 0], ["Al", "4i", 0.324, 0, 0.0145], ["As", "4i", 0.2105, 0, 0.1798], ["As", "4i", 0.4727, 0, 0.2532]], "relaxed_in": "r²SCAN+rVV10", "starting_structure": "a calculated one from the Alexandria database"}, "ground_state": {"method": "r²SCAN+rVV10", "program": "our DFT code", "energy_above_hull_meV_per_atom": 81, "magnetic_order": "none"}, "notes_on_the_results": {"notes": ["Part of La 5d lies far down, among the s bands, which pull its lower mark down to −10.3 eV, and can pull its centre too, which comes out at −3.87 eV, so neither is given as a value.", "Part of Al 3p lies far down, among the s bands, which pull its lower mark down to −12.5 eV, and can pull its centre too, which comes out at −6.17 eV, so neither is given as a value.", "Energies are from the Fermi level, and states are counted down to −12 eV, or −17 for Ba 5p, La 5d, Al 3p, As 4s and As 4p. A shell may have gaps between its marks, so its centre is a mean and needn't be a level. Weight in a distant band can pull a mark far out, and the centre too.", "Within 1.5 eV of the Fermi level the density of states, per eV and atom and averaged over about 0.1 eV, is highest (1.42) at the upper end of that range. Within 1.5 eV of the Fermi level it is lowest (0.003) at −1.15 eV."]}, "run_times": {"this_property": ["Our DFT code, r²SCAN+rVV10 single point with density of states, 2 runs (9 atoms, 405 k-points, 2,304-point k-mesh for the density of states): 57 to 59 s each on 16 vCPUs.", "Of these, the runs added for the analysis of the shells (methods run: r²SCAN+rVV10) used 16 vCPU-minutes.", "Of these, the runs added for the analysis of the Fermi level (methods run: r²SCAN+rVV10) used 15 vCPU-minutes.", "A calculation may also rest on runs that weren't added for it."]}}